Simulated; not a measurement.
{"material": "amorphous Zn₅₆Sn₃₄W₁₀ oxide", "nominal_atomic_percent": {"O": 60.63, "Sn": 13.39, "W": 3.94, "Zn": 22.05}, "how_its_cells_were_made": "The learned potential PET-MAD-S 1.6 cooled 6 melts of about 100 atoms (starting temperature 3300 to 3600 K) at 73 to 78 K/ps, with its pressure corrected to DFT's, to 45% of their starting temperature, and then to 300 K in a few ps. VASP, in r²SCAN+rVV10 without spin, then relaxed each glass's atoms and volume at 0 K. Springs kept the hot anions from pairing. So fast a quench leaves more disorder than a real glass has, and the composition may really crystallise or unmix.", "cell": "Number 3 of 6. One cell's values scatter about the glass's.", "atoms_in_the_cell": {"O": 60, "Sn": 13, "W": 4, "Zn": 22}, "structure": {"method": "A learned potential's quench, last relaxed in r²SCAN+rVV10 by our DFT code.", "cubic_cell_side_angstrom": 10.669, "positions_angstrom": {"O": [[2.79, 7.71, 5.98], [3.54, 8.87, 8.26], [9.51, 9.09, 9.61], [0.48, 5.46, 8.47], [5.67, 5.82, 5.26], [6.51, 3.47, 6.63], [2.45, 2.21, 9.58], [6.82, 1.67, 10.13], [3.33, 5.52, 10.57], [9.45, 1.11, 9.34], [8.31, 3.72, 1.53], [9.82, 0.38, 6.83], [8.78, 5.83, 7.12], [0.74, 0.77, 0.75], [5.67, 9.1, 6.32], [3.34, 3.82, 4.09], [0.56, 6.55, 0.67], [0.77, 8.2, 7.74], [0.23, 8.9, 2.46], [1.65, 0.14, 8.24], [7.22, 0.91, 7.3], [3.85, 7.73, 1.0], [8.7, 6.14, 2.45], [3.6, 5.06, 6.88], [4.04, 10.49, 0.35], [8.79, 1.77, 4.15], [4.87, 0.9, 8.3], [6.85, 9.37, 9.37], [6.15, 6.59, 10.49], [1.03, 4.88, 5.35], [10.03, 3.72, 10.2], [5.79, 9.34, 2.55], [2.9, 9.49, 2.73], [0.99, 9.67, 5.56], [4.21, 2.18, 6.1], [4.99, 4.19, 1.2], [3.26, 10.45, 6.04], [0.98, 1.51, 4.01], [5.66, 1.26, 1.94], [8.38, 8.73, 6.86], [2.78, 2.99, 1.63], [1.35, 8.98, 10.66], [5.9, 6.79, 7.77], [2.33, 6.52, 2.97], [8.95, 6.14, 9.94], [4.93, 3.71, 9.03], [0.26, 3.98, 2.33], [8.44, 4.44, 4.61], [7.61, 7.38, 4.49], [6.03, 3.58, 3.91], [7.64, 4.01, 9.07], [5.63, 6.28, 2.53], [8.8, 9.78, 4.04], [3.78, 1.0, 3.43], [10.38, 7.22, 4.73], [8.76, 0.77, 1.39], [9.72, 3.3, 7.58], [6.43, 0.6, 4.7], [8.53, 8.67, 1.38], [1.57, 2.69, 6.98]], "Sn": [[0.2, 1.6, 7.96], [5.19, 0.38, 6.24], [6.38, 2.46, 8.34], [1.84, 7.93, 1.64], [7.03, 5.55, 3.75], [8.46, 10.23, 8.21], [9.18, 7.99, 3.2], [9.78, 5.17, 1.01], [10.08, 9.93, 0.78], [8.59, 2.33, 0.12], [3.53, 3.55, 10.47], [4.79, 4.04, 5.65], [4.58, 2.8, 2.75]], "W": [[4.81, 6.21, 0.93], [9.41, 4.83, 8.5], [4.47, 10.38, 2.16], [2.21, 9.17, 7.08]], "Zn": [[2.16, 0.15, 10.21], [7.22, 9.37, 5.13], [1.77, 4.75, 7.21], [2.03, 4.66, 2.76], [6.11, 5.29, 8.9], [9.86, 5.42, 5.37], [1.65, 6.72, 4.77], [10.15, 8.54, 6.18], [1.07, 2.02, 2.1], [7.62, 0.58, 3.0], [7.33, 7.03, 6.49], [10.08, 0.46, 4.83], [7.91, 7.89, 10.39], [0.35, 7.55, 9.56], [5.66, 0.11, 10.01], [4.43, 6.84, 6.41], [5.48, 8.61, 8.24], [7.46, 2.42, 5.31], [2.22, 10.63, 4.29], [1.69, 2.99, 5.02], [3.16, 1.79, 7.79], [9.32, 3.3, 3.23]]}}, "density": {"method": "The volume that VASP's r²SCAN+rVV10 gave after the learned potential's quench.", "known_error": "It was 4% from the measured density (root mean square) in 45 oxide glasses and dense films.", "g_per_cm3": 6.39}, "thermal_conductivity": {"method": "Calculated by the harmonic theory of Allen and Feldman, in r²SCAN+rVV10 without spin, by our plane-wave PAW DFT code. That relaxed the cell's atoms again at its volume, to 0.003 eV/Å, and found its force constants by perturbation theory, at 500 eV and Γ. They were interpolated to 4×4×4 wavevectors, with the long-ranged forces of the Born charges. A mode's diffusivity sums its couplings to the others by the heat flux, and we gave that sum's delta function a Gaussian's standard deviation of 1 meV, which is four spacings of the lower half of the modes. The modes have Bose–Einstein statistics, and the structure is frozen at every temperature. Anharmonicity, the long free paths of sound waves, any electrons' heat and a film's interfaces are left out.", "known_error": "It usually reads low, and it failed its check on films. For about 55 bulk oxide glasses at room temperature, it gave a median 0.8 of the measured value, and 0.65 to 1.1 for eight in ten. About a quarter of those were measured as diffusivities, which we multiplied by our own heat capacities. For 19 oxide and nitride films the median was 0.8 too, but that range was 0.5 to 1.6, and it predicted the changes between one laboratory's films no better than assuming none. In–Zn and In–Ga–Zn oxides read 0.45 to 0.75, and no oxide of Hf or Zr could be checked. Other temperatures are nearly unchecked, and the cold values can be much lower still, as Si₃N₄'s was at 100 K.", "at_300_k_w_per_m_k": 0.797, "along_x_y_and_z_at_300_k_w_per_m_k": [0.786, 0.837, 0.767], "by_temperature_w_per_m_k": {"100 K": 0.435, "150 K": 0.578, "200 K": 0.678, "250 K": 0.748, "300 K": 0.797, "400 K": 0.857, "500 K": 0.889, "600 K": 0.909}}, "dielectric_response": {"method": "Perturbation theory in r²SCAN+rVV10 by our DFT code, on a shifted 2×2×2 mesh, with the ions' part from the harmonic modes at Γ. One soft mode can dominate that part in a cell.", "known_error": "These weren't themselves checked against measurements. In 356 oxide cells both constants were a median 2% above those of a method in VASP, whose static constant erred by about 25% against measured oxides. That one was 1.6 to 1.8 times too high for five of nine films with much La or Zr, and only 0.4 to 0.6 of the four highest measured constants, those of Nb₂O₅, SrTa₂O₆, LaLuO₃ and a bismuth borate.", "electronic_dielectric_constant": 4.28, "static_dielectric_constant": 16.1, "mean_born_charges_e": {"O": -2.09, "Sn": 4.06, "W": 5.89, "Zn": 2.24}}, "run_times": ["r²SCAN+rVV10 relaxation, perturbation theory with a field and Allen–Feldman sums in our DFT code (99 atoms): 614 s on 16 vCPUs (AMD EPYC)."]}